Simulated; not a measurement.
{"formula": "Sc2MgN", "space_group": "P6_3/mmc", "property": "phonon-limited electrical resistivity", "method": {"name": "An attempt at harmonic phonons and their coupling to each spin's electrons by linear response in PBEsol, without spin–orbit coupling", "program": "dft", "known_error": "It leaves out magnons and disorder of the spins, and in our tests it gave 0.24 to 0.79 times the measured resistivities of seven magnets that are ordered at 300 K, and Fe's current a polarisation of 21%, against 77% measured in a film (arXiv:2412.20531)."}, "notes": ["It's in PBEsol since we don't run r²SCAN's linear response on magnets."], "caution": "The crystal's structure or ground state is in some doubt; see the notes after the results.", "structure": {"cell": {"a": 3.217, "c": 15.913}, "sites": [["Sc", "4f", "1/3", "2/3", 0.5759], ["Mg", "2c", "1/3", "2/3", 0.25], ["N", "2a", 0, 0, 0]], "relaxed_in": "r²SCAN", "starting_structure": "a calculated one, made by putting other elements into a structure from the Materials Project or the Crystallography Open Database and relaxing it with the learned potential PET-OMat"}, "values": {"resistivity_300K_microohm_cm": null}, "ground_state": {"method": "r²SCAN", "program": "dft", "energy_above_hull_meV_per_atom": 48, "magnetic_order": "antiferromagnetic"}, "notes_on_the_results": {"notes": ["No value is given. PBEsol loses its moments, so the response would be of another state than the ground state's. Either state may be the real one.", "The remaining notes are on the crystal's structure and ground state.", "DFT often gives a metal weak moments that the real one lacks, so this one's may not be real."]}, "run_times": {"this_property": ["PBEsol single point (8 atoms, 98 k-points, spin-polarised): 6 s on 4 vCPUs (AMD EPYC 9R45).", "PBEsol relaxation (8 atoms, 432 k-points, 5 steps): 11 s on 4 vCPUs (Intel Xeon).", "PBEsol single point, 2 runs (8 atoms, 900 k-points): 11 s and 36 s (spin-polarised) on 4 vCPUs (Intel Xeon).", "Together these used 4.3 vCPU-minutes."]}}